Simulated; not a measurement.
{"formula": "ScCl5", "space_group": "P2/m", "property": "Bader charges", "method": {"name": "r²SCAN+rVV10, with Bader's analysis of the density", "program": "our DFT code", "known_error": "In our tests on over 100 crystals, our DFT code's and VASP's mean charges of an element differed by 0.01 e in the median, and by about 0.3 e at most, in perchlorates, where our DFT code's match a calculation with all the electrons."}, "notes": ["Sites are numbered by element in the order of the structure's list, and are given only where an element's atoms differ by 0.05 e or more.", "A Bader charge is not an oxidation state: in a salt it's usually smaller, and in an alloy it also counts how the atoms share the space.", "Our own script averages the atoms' charges, and gives any maximum of the density on a bond between two like atoms of a non-metal or metalloid to those atoms.", "The remaining notes are on the crystal's structure and ground state.", "The gap of a halide in r²SCAN+rVV10 is typically 25 to 35% too narrow, by our tests."], "structure": {"cell": {"a": 3.658, "b": 4.992, "c": 9.031, "beta": 93.1}, "sites": [["Sc", "1a", 0, 0, 0], ["Cl", "1b", 0, 0.5, 0], ["Cl", "2m", 0.4756, 0, 0.8131], ["Cl", "2n", 0.0828, 0.5, 0.3967]], "relaxed_in": "r²SCAN+rVV10", "starting_structure": "a calculated one from the Alexandria database"}, "values": {"mean_charges_e": {"Sc": 2.02, "Cl": -0.4}, "charges_of_unlike_sites_e": {"Cl1": -0.69, "Cl2": -0.66, "Cl3": 0.0}, "mean_basin_volumes_Å3": {"Sc": 9.6, "Cl": 29.3}}, "ground_state": {"method": "r²SCAN+rVV10", "program": "our DFT code", "energy_above_hull_meV_per_atom": 65, "magnetic_order": "none"}, "notes_on_the_results": {"notes": ["The basins leave out 5% of the cell, where the density is under 0.001 electrons per bohr³.", "The remaining notes are on the crystal's structure and ground state.", "The crystal's relaxation began in space group Pm with 6 atoms in the primitive cell, and ended within 0.03 Å of the higher symmetry of space group P2/m."]}, "run_times": {"this_property": ["Our DFT code, r²SCAN+rVV10 single point with Bader charges (6 atoms, 224 k-points): 16 s on 4 vCPUs (Intel Xeon)."]}}